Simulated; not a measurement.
{"formula": "Mn3N", "space_group": "P6_322", "property": "relaxed structure and formation energy", "method": {"name": "r²SCAN", "program": "dft", "known_error": "On magnetic metals in our tests, it missed measured formation enthalpies by 0.08 eV per atom and volumes by 2% on average. Its competing phases and elements may have used one too. Put on one zero, their energies agreed within 0.13 meV per atom in nine of ten, but about one magnetic run in fifty ended in another state."}, "notes": ["A learned potential took the relaxation's first steps, and DFT finished it. No distortion of lower symmetry was looked for, except any that an order of spins or orbitals brings, so the crystal may be unstable against one.", "The hull is built from a list of measured and predicted phases of these elements, in the same method. Most of those were relaxed by a learned potential and then loosely by DFT, which in a few left the potential's cell as it was.", "In our tests the cohesive energies of 22 transition metals missed by 0.4 eV per atom on average, and a compound carries its elements' errors in proportion.", "The states at the Fermi level are averaged over about 0.1 eV.", "The formation energy is relative to antiferromagnetic δ-Mn (lower in r²SCAN than its usual form) and N₂ molecules.", "r²SCAN can give a metal moments that are too large, or that the real one lacks, and can choose the wrong order.", "r²SCAN's large moments on Mn made several metals' volumes over 5% too large in our tests."], "structure": {"cell": {"a": 4.899, "c": 4.545}, "sites": [["Mn", "6g", 0.3326, 0, 0], ["N", "2c", "1/3", "2/3", 0.25]], "relaxed_in": "r²SCAN", "before_relaxation": {"source": "a calculated one, made by putting other elements into a structure from the Materials Project or the Crystallography Open Database and relaxing it with the learned potential PET-OMat", "space_group": "P6_322", "cell": {"a": 4.639, "c": 4.313}, "sites": [["Mn", "6g", 0.3207, 0, 0], ["N", "2c", "1/3", "2/3", 0.25]]}}, "values": {"formation_energy_eV_per_atom": -0.334, "energy_above_hull_meV_per_atom": 45, "cohesive_energy_eV_per_atom": 3.95, "band_gap_eV": 0.0, "states_at_fermi_level_per_eV_per_atom": 0.46, "unenhanced_sommerfeld_coefficient_mJ_per_K2_per_mol_of_atoms": 1.09, "density_g_per_cm3": 6.29, "volume_Å3_per_atom": 11.81, "magnetic_order": "antiferromagnetic", "kind_of_order_is_decided_in_this_method": true, "net_moment_μB_per_formula_unit": 0.0, "dimensions_of_bonding": 3, "is_polar": false, "nearest_neighbours_Å": {"Mn–N": 1.99}, "neighbours": {"Mn": "2 N at 1.99 Å (131° apart) and 12 Mn (6 at 2.80, 2 at 2.82 and 4 at 2.83 Å)", "N": "6 Mn at 1.99 Å [NMn₆ octahedron]"}, "lowest_mixture_of_other_formulas": [{"formula": "Mn4N", "space_group": "Pm-3m", "share_of_atoms": 0.75, "formation_energy_eV_per_atom": -0.31, "structure_is_from": "the Materials Project"}, {"formula": "Mn3N2", "space_group": "I4/mmm", "share_of_atoms": 0.25, "formation_energy_eV_per_atom": -0.585, "structure_is_from": "the Materials Project"}], "energy_above_that_mixture_meV_per_atom": 45}, "measured": ["Measured on Mn3N (phase not stated): formation enthalpy -31.2 kcal/mol, or -0.338 eV/atom (298 K).", "Measured on Mn3N (phase not stated): formation enthalpy -31.2 kcal/mol (298 K)."], "notes_on_the_results": {"notes": ["Another structure of this formula, one built by analogy with a form of Tc₃N, in space group Amm2, lies 12 meV per atom above the crystal.", "The relaxed crystal is itself among the listed phases, one built by analogy with a form of Fe₃N.", "In its magnetic order, a distortion strains the crystal by up to 1.3% and shifts atoms by up to 0.05 Å, which is averaged out in the structure that is given. Before that averaging, 1/3 of Mn has 2 N at 1.99 Å and 2/3 has 2 N at 1.96 and 2.02 Å."]}, "run_times": {"relaxation_and_ground_state": ["r²SCAN single point, 10 runs: from 6 s (8 atoms, 8×8×8 k-mesh, light settings) to 80 s (16 atoms, 256 k-points, spin-polarised, light settings) on 4 vCPUs, summing to 4.4 min.", "r²SCAN single point, 8 runs (spin-polarised): from 7 s (8 atoms, 8×8×8 k-mesh, light settings) to 40 s (16 atoms, 448 k-points) on 16 vCPUs, summing to 2.0 min.", "r²SCAN single point (8 atoms, 8×8×8 k-mesh, spin-polarised, light settings): 3 s on one H100 GPU.", "r²SCAN relaxation, 2 runs (8 atoms, spin-polarised): 20 s (576 k-points, 7 steps) and 62 s (8×8×8 k-mesh, 6 steps) on 4 vCPUs.", "r²SCAN relaxation (16 atoms, 192 k-points, spin-polarised, 6 steps): 4 s on one H100 GPU.", "r²SCAN relaxation (8 atoms, 8×8×8 k-mesh, spin-polarised, 7 steps): 11 s on 16 vCPUs (AMD EPYC).", "r²SCAN single point with band energies (16 atoms, 448 k-points, bands at 228 k-points, spin-polarised): 43 s on 16 vCPUs (AMD EPYC).", "Together these used 69 vCPU-minutes and 7 s of an H100."]}}